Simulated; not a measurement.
{"formula": "CrV2O6", "space_group": "C2/m", "property": "magnetic ground state among collinear orders", "method": {"name": "r²SCAN+U (U = 1 eV on Cr and 1 eV on V)", "program": "dft", "known_error": "On oxides and halides with a U in our tests, it told rightly whether a magnet has a net moment or is an antiferromagnet in 158 of 184, missed measured ordered moments by 0.3 μB on average, and gave an order to 10 of 11 that really have none. Its competing phases and elements may have used any of our builds. Put on one zero, their energies agreed within 0.13 meV per atom in nine of ten, but about one magnetic run in fifty ended in another state."}, "notes": ["The moments are spins alone, and a site's is that within a sphere whose radius is about 0.4 of its atom's shortest bond.", "A label such as O1 counts that element's sites, in the structure's order.", "The polarisation is averaged over about 0.1 eV."], "caution": "Some of these results are doubtful; see the notes after them.", "values": {"magnetic_order": "ferromagnetic", "kind_of_order_is_decided_in_this_method": false, "net_moment_μB_per_formula_unit": 4.0, "magnetisation_T": 0.49, "site_moments_μB": {"Cr": 2.55, "V": 0.44, "O1": -0.05, "O2": -0.05, "O3": -0.07}, "spin_polarisation_at_fermi_level_percent": 100, "whole_band_gap_of_the_insulating_spin_eV": 3.39, "list_of_orders": [{"order": "parallel spins", "energy_meV_per_magnetic_atom": 0}, {"order": "spins opposed in all of the V–V pairs at 3.07 Å, all at 3.15 Å, none of the Cr–V pairs at 3.43 Å and none of the V–V pairs at 3.47 Å", "energy_meV_per_magnetic_atom": 4.8}, {"order": "spins opposed in all of the V–V pairs at 3.07 Å, none at 3.15 Å, all of the Cr–V pairs at 3.43 Å and none of the V–V pairs at 3.47 Å", "energy_meV_per_magnetic_atom": 8.6}, {"order": "Cr opposed to V (spins opposed in none of the V–V pairs at 3.07 Å, none at 3.15 Å, all of the Cr–V pairs at 3.43 Å and none of the V–V pairs at 3.47 Å)", "energy_meV_per_magnetic_atom": 50}, {"order": "spins opposed in none of the V–V pairs at 3.07 Å, half at 3.15 Å, none of the Cr–V pairs at 3.43 Å and all of the V–V pairs at 3.47 Å (0.3 μB on V)", "energy_meV_per_magnetic_atom": 55}]}, "structure": {"cell": {"a": 9.352, "b": 3.469, "c": 6.488, "beta": 115.53}, "sites": [["Cr", "2a", 0, 0, 0], ["V", "4i", 0.1806, 0, 0.6386], ["O", "4i", 0.0258, 0, 0.7152], ["O", "4i", 0.2993, 0, 0.4241], ["O", "4i", 0.3565, 0, 0.8949]], "relaxed_in": "r²SCAN+U (U = 1 eV on Cr and 1 eV on V)", "starting_structure": "a calculated one from the Alexandria database"}, "ground_state": {"method": "r²SCAN+U", "program": "dft", "energy_above_hull_meV_per_atom": 96}, "notes_on_the_results": {"notes": ["By their coarse meshes of k-points, the list's energies can be several meV off.", "Another structure of this formula, one built by analogy with a form of CrTa₂O₆, in space group Pc, lies 65 meV per atom below the crystal.", "The magnetic order is undecided, since the lowest states are too close to rank with confidence. The values are for one of them. The pairs that O bridges at over 140° are V–O–V at 3.47 Å (147°).", "This is the lowest state found from 15 collinear starts. The list's distances and energies, per Cr or V atom, are from rougher runs with fewer k-points, on the structure relaxed from parallel spins. The list leaves out further states, from +9.2 up.", "The electrons with a U may settle in several states, and this is the lowest that a search found in this cell.", "It is a half-metal, with its gap in the minority spin.", "The crystal comes out as a metal with its U, which suits insulators: a U favours moments, and an order of charges or orbitals that would open a gap can be missed."]}}